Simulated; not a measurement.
{"formula": "BaWO4", "space_group": "I4_1/a", "property": "Seebeck coefficient against doping and temperature", "of": {"carriers": "holes"}, "method": {"name": "Boltzmann equation at a constant relaxation time, on r²SCAN's bands with spin–orbit coupling", "program": "The DFT code and BoltzTraP2 26.3.1"}, "notes": ["BoltzTraP2 interpolated the bands from 78 k-points that symmetry leaves distinct, and misses further points near the edges by about 1 meV.", "Each mass is that of one parabolic band with as many holes and the same conductivity or Seebeck coefficient.", "The values without an axis are for grains of all orientations side by side.", "While one sign of carrier conducts, the coefficient depends on how the relaxation time changes with energy, and not on its length. The second set of values has scattering in proportion to the density of states, which in doped crystals missed measurements by more, nearly always falling short, and sometimes had the wrong sign.", "Doping only moves the Fermi level in the static crystal's bands, which is crude at 10²¹ per cm³. Phonon drag and polarons are left out, and whether the crystal can be so doped or so heated isn't calculated.", "The remaining notes are on the crystal's structure and ground state.", "In a wide-gap oxide of Ti, V, Nb, Ta, Mo or W, the gap in r²SCAN is typically 0 to 15% below the measured edge of absorption, by our tests."], "caution": "Some of these results are doubtful; see the notes after them.", "values": {"net_doping_per_cm3": [1e+18, 1e+19, 1e+20, 1e+21], "seebeck_coefficient_microvolt_per_K": {"300 K": [744, 546, 353, 180], "600 K": [832, 634, 436, 240], "900 K": [869, 671, 472, 274]}, "seebeck_coefficient_with_scattering_by_density_of_states_microvolt_per_K": {"300 K": [620, 422, 231, 85], "600 K": [753, 554, 358, 173], "900 K": [817, 619, 421, 228]}, "seebeck_coefficient_by_axis_microvolt_per_K": {"a": {"300 K": [744, 546, 354, 182], "600 K": [831, 633, 435, 239], "900 K": [865, 666, 468, 270]}, "c": {"300 K": [744, 546, 352, 172], "600 K": [835, 637, 439, 244], "900 K": [886, 687, 489, 293]}}, "conductivity_over_relaxation_time_1e18_per_ohm_m_s": {"300 K": [0.0055, 0.055, 0.54, 4.9], "600 K": [0.0036, 0.036, 0.36, 3.4], "900 K": [0.0027, 0.027, 0.27, 2.5]}, "conductivity_over_relaxation_time_by_axis_1e18_per_ohm_m_s": {"a": {"300 K": [0.0067, 0.067, 0.66, 5.9], "600 K": [0.0044, 0.044, 0.44, 4.2], "900 K": [0.0032, 0.032, 0.32, 3.1]}, "c": {"300 K": [0.0031, 0.031, 0.3, 2.8], "600 K": [0.002, 0.02, 0.2, 1.9], "900 K": [0.0015, 0.015, 0.15, 1.5]}}, "fermi_level_below_the_valence_band_top_eV": {"300 K": [-0.15, -0.09, -0.03, 0.04], "600 K": [-0.38, -0.26, -0.14, -0.01], "900 K": [-0.63, -0.45, -0.27, -0.09]}, "conductivity_mass_in_electron_masses": {"300 K": [5.1, 5.1, 5.2, 5.8], "600 K": [7.7, 7.7, 7.8, 8.3], "900 K": [11, 11, 11, 11]}, "seebeck_mass_in_electron_masses": {"300 K": [7.0, 7.0, 7.2, 8.1], "600 K": [6.9, 6.9, 6.9, 6.7], "900 K": [6.1, 6.1, 6.1, 6.0]}, "highest_power_factor_over_relaxation_time_1e10_W_per_m_K2_s": {"300 K": 16, "600 K": 20, "900 K": 19}, "doping_at_that_power_factor_per_cm3": {"300 K": 1e+21, "600 K": 1e+21, "900 K": 1e+21}, "seebeck_coefficient_at_that_power_factor_microvolt_per_K": {"300 K": 180, "600 K": 240, "900 K": 274}, "gap_of_these_bands_eV": 5.2}, "structure": {"origin_choice": 2, "cell": {"a": 5.643, "c": 12.684}, "sites": [["Ba", "4a", 0, 0.25, 0.125], ["W", "4b", 0, 0.25, 0.625], ["O", "16f", 0.125, 0.0196, 0.7036]], "relaxed_in": "r²SCAN", "starting_structure": "a calculated one from the Materials Project"}, "ground_state": {"method": "r²SCAN", "program": "dft", "energy_above_hull_meV_per_atom": 0, "magnetic_order": "none"}, "notes_on_the_results": {"notes": ["The holes are so heavy that they may hop rather than move in bands, which the calculation assumes.", "The bands have a gap of 5.20 eV, against a gap of 5.25 eV without spin–orbit coupling.", "Within 0.3 eV of their top, the valence bands have maxima at Γ (one valley), at Γ (one valley, 0.06 eV lower), at a point near k = (0.14, 0, 1) (one valley, 0.20 eV lower), at a point near k = (0.14, 0.11, 1) (4 valleys, 0.23 eV lower) and further off at other points. Here k is in the reciprocal axes of the conventional cell. Valleys with a barrier of under 15 meV between them count as one.", "The highest power factor is sought among the dopings of 10¹⁷ to 10²¹ per cm³ that give the coefficient the carriers' own sign, and leave the Fermi level within 0.5 eV of the gap. At 300, 600 and 900 K it is still rising at one of those limits."], "on_the_method": {"known_error": "In our only tests with gaps over 1 eV in r²SCAN, on three oxides and TiCoSb, whose gaps reach 2.2 eV, it fell short of all 14 measured coefficients, typically by a third."}}, "run_times": {"this_property": ["r²SCAN+SOC single point with band energies, 2 runs (12 atoms, 4×4×4 k-mesh): 9 s (bands at 34 k-points) and 19 s (bands at 72 k-points) on 16 vCPUs (AMD EPYC).", "BoltzTraP2, band interpolation and Boltzmann transport (12 atoms, 15 bands, 78 irreducible k-points): 5 s on 4 vCPUs (AMD EPYC).", "BoltzTraP2, band interpolation and search for valleys (12 atoms, 15 bands, 78 irreducible k-points): 2 s on 4 vCPUs (AMD EPYC).", "Together these used 7.9 vCPU-minutes."]}}